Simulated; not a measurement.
{"formula": "Mg6GaGe2", "space_group": "Immm", "property": "surface energy and work function", "of": {"face": "(0 0 1)", "termination": "Mg2Ge, with Mg2Ga at 2.27 Å beneath it as cut"}, "method": {"name": "r²SCAN on a slab", "program": "dft", "known_error": "In our r²SCAN tests, work functions were 0.2 eV too low on average and up to 0.7 (37 faces of 16 crystals), and five elements' mean surface energies within 21% of measurement; compounds' are untested."}, "notes": ["The surface stress is rough: in our test on one face of a metal, it went from 0.8 to 1.9 N/m with the mesh and the thickness.", "The cut breaks 13.9 Mg–Ge (2.78 Å) and 13.9 Mg–Mg (3.21 Å) bonds per nm², for the two new faces together.", "The slab is bare and stoichiometric. A learned potential (PET-OMat) chose its cut and starting positions, from which r²SCAN relaxed it. A reconstruction may have been missed, and no other thickness was tried."], "values": {"surface_energy_J_per_m2": 0.81, "work_function_eV": 4.08, "tensile_surface_stress_averaged_over_directions_N_per_m": 0.2, "outer_atoms_move_out_from_slab_middle_A": {"Mg": -0.07, "Ge": -0.03}}, "structure": {"cell": {"a": 4.481, "b": 6.429, "c": 13.632}, "sites": [["Mg", "4g", 0, 0.2531, 0], ["Mg", "8l", 0, 0.2515, 0.3341], ["Ga", "2b", 0, 0.5, 0.5], ["Ge", "4j", 0.5, 0, 0.3327]], "relaxed_in": "r²SCAN", "starting_structure": "a calculated one, made by putting other elements into a structure from the Materials Project or the Crystallography Open Database and relaxing it with the learned potential PET-OMat", "slab": {"atoms": 18, "thickness_A": 13.6, "surface_cell": {"a": 4.48, "b": 6.43, "gamma": 90.0}}}, "ground_state": {"method": "r²SCAN", "program": "dft", "energy_above_hull_meV_per_atom": 31, "magnetic_order": "none"}, "notes_on_the_results": {"notes": ["Another cut of this face gives 0.87 J/m²."]}, "run_times": {"this_property": ["The learned potential PET-OMat, first guess at the structure, which DFT may not use (9 atoms): 11 s on 4 vCPUs (Intel Xeon).", "The learned potential PET-OMat, screening and relaxations of candidate slabs, 4 runs (at most 112 atoms): from 56 s (1 face) to 7.2 min (14 faces) on 16 vCPUs (AMD EPYC), summing to 10 min.", "r²SCAN relaxation in a fixed cell, 2 runs (cell with vacuum, 4 steps): 37 s (18 atoms, 54 k-points) and 2.9 min (27 atoms, 27 k-points) on 4 vCPUs (Intel Xeon).", "r²SCAN relaxation in a fixed cell, 2 runs (cell with vacuum): 58 s (27 atoms, 45 k-points, 6 steps) and 67 s (36 atoms, 27 k-points, 5 steps) on 16 vCPUs (Intel Xeon).", "r²SCAN single point, 4 runs: from 88 s (18 atoms, 117 k-points, cell with vacuum) to 2.7 min (27 atoms, 65 k-points, cell with vacuum) on 4 vCPUs (Intel Xeon 6975P-C), summing to 7.8 min.", "r²SCAN single point, 4 runs: from 44 s (9 atoms, 1,092 k-points) to 2.1 min (18 atoms, 650 k-points) on 16 vCPUs (Intel Xeon), summing to 5.3 min.", "Together these used 5.5 vCPU-hours.", "These runs were for 4 cuts of its faces together."]}}